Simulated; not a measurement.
{"formula": "NaCa3RuO6", "space_group": "R-3c", "property": "Bader charges", "method": {"name": "r²SCAN, with Bader's analysis of the density", "program": "our DFT code", "known_error": "In our tests on over 100 crystals, our DFT code's and VASP's mean charges of an element differed by 0.01 e in the median, and by about 0.3 e at most, in perchlorates, where our DFT code's match a calculation with all the electrons."}, "notes": ["A Bader charge is not an oxidation state: in a salt it's usually smaller, and in an alloy it also counts how the atoms share the space.", "Our own script averages the atoms' charges, and gives any maximum of the density on a bond between two like atoms of a non-metal or metalloid to those atoms.", "The remaining notes are on the crystal's structure and ground state.", "r²SCAN can choose the wrong magnetic order, or give one to a crystal that really has none."], "caution": "The crystal's structure or ground state is in some doubt; see the notes after the results.", "values": {"mean_charges_e": {"Na": 0.85, "Ca": 1.59, "Ru": 2.02, "O": -1.27}, "mean_basin_volumes_Å3": {"Na": 7.5, "Ca": 11.7, "Ru": 9.5, "O": 14.0}}, "structure": {"cell": {"a": 9.209, "c": 11.133}, "sites": [["Na", "6a", 0, 0, 0.25], ["Ca", "18e", 0.3557, 0, 0.25], ["Ru", "6b", 0, 0, 0], ["O", "36f", 0.0309, 0.1886, 0.3999]], "relaxed_in": "r²SCAN", "starting_structure": "a calculated one from the Materials Project"}, "ground_state": {"method": "r²SCAN", "program": "our DFT code", "energy_above_hull_meV_per_atom": 0, "magnetic_order": "antiferromagnetic"}, "notes_on_the_results": {"notes": ["The remaining notes are on the crystal's structure and ground state.", "Without a U, the gap in r²SCAN of a compound with moments on an open d shell can be several times too narrow.", "The ground state leaves out spin–orbit coupling, which is strong on Ru, and can change or remove the moments, and with them the order and any gap."]}, "run_times": {"this_property": ["Our DFT code, r²SCAN single point with Bader charges (22 atoms, 128 k-points, spin-polarised): 20 s on 16 vCPUs (AMD EPYC)."]}}